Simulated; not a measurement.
{"formula": "LaCeCu2Ge2", "space_group": "P-3m1", "property": "relaxed structure and formation energy", "method": {"name": "r²SCAN", "program": "dft", "known_error": "On alloys and other crystals with few anions or none in our tests, it missed measured formation enthalpies by 0.05 eV per atom and volumes by 1.5% on average. Its competing phases and elements may have used any of our builds. Put on one zero, their energies agreed within 0.13 meV per atom in nine of ten, but about one magnetic run in fifty ended in another state."}, "notes": ["The hull is built from a list of measured and predicted phases of these elements, in the same method. Most of those were relaxed by a learned potential and then loosely by DFT, which in a few left the potential's cell as it was.", "In our tests the cohesive energies of 22 transition metals missed by 0.4 eV per atom on average, and a compound carries its elements' errors in proportion.", "The states at the Fermi level are averaged over about 0.1 eV.", "The formation energy is relative to double hcp La, fcc Ce, fcc Cu and diamond Ge.", "Our list of phases has no other structure of this formula, so none was compared.", "r²SCAN leaves the 4f electron of trivalent Ce at the Fermi level, which can make an insulator a metal. A partly filled 4f shell has several states in r²SCAN, and a calculation can end in one that is up to 0.1 eV per atom above the lowest.", "r²SCAN can give a metal moments that are too large, or that the real one lacks, and can choose the wrong order.", "The moment on Ce is the spin alone, without the orbital moment, which opposes the spin and is usually larger."], "caution": "Some of these results are doubtful; see the notes after them.", "structure": {"cell": {"a": 4.284, "c": 8.152}, "sites": [["La", "1a", 0, 0, 0], ["Ce", "1b", 0, 0, 0.5], ["Cu", "2d", "1/3", "2/3", 0.2574], ["Ge", "2d", "1/3", "2/3", 0.7458]], "relaxed_in": "r²SCAN", "before_relaxation": {"source": "a calculated one from the Open Quantum Materials Database", "space_group": "P-3m1", "cell": {"a": 4.333, "c": 8.124}, "sites": [["La", "1a", 0, 0, 0], ["Ce", "1b", 0, 0, 0.5], ["Cu", "2d", "1/3", "2/3", 0.2505], ["Ge", "2d", "1/3", "2/3", 0.75]]}}, "values": {"formation_energy_eV_per_atom": -0.72, "energy_above_hull_meV_per_atom": 0, "cohesive_energy_eV_per_atom": 4.63, "band_gap_eV": 0.0, "states_at_fermi_level_per_eV_per_atom": 0.23, "unenhanced_sommerfeld_coefficient_mJ_per_K2_per_mol_of_atoms": 0.55, "density_g_per_cm3": 7.07, "volume_Å3_per_atom": 21.6, "magnetic_order": "ferromagnetic", "kind_of_order_is_decided_in_this_method": false, "net_moment_μB_per_formula_unit": 1.04, "dimensions_of_bonding": 3, "is_polar": false, "nearest_neighbours_Å": {"Cu–Ge": 2.47, "Ce–Cu": 3.17, "La–Ge": 3.23}, "neighbours": {"La": "6 Ge at 3.23 Å and 6 Cu at 3.24 Å", "Ce": "6 Cu at 3.17 Å and 6 Ge at 3.18 Å", "Cu": "3 Ge at 2.47 Å, 3 Ce at 3.17 Å and 3 La at 3.24 Å", "Ge": "3 Cu at 2.47 Å, 3 Ce at 3.18 Å and 3 La at 3.23 Å"}, "lowest_mixture_of_other_formulas": [{"formula": "CeCuGe", "space_group": "P6_3/mmc", "share_of_atoms": 0.5, "formation_energy_eV_per_atom": -0.696, "structure_is_from": "the Materials Project"}, {"formula": "LaCuGe", "space_group": "P6_3/mmc", "share_of_atoms": 0.5, "formation_energy_eV_per_atom": -0.743, "structure_is_by_analogy": true}], "energy_above_that_mixture_meV_per_atom": 0}, "notes_on_the_results": {"notes": ["DFT reaches this structure both by itself and after a learned potential has taken the relaxation's first steps. No distortion of lower symmetry was looked for, except any that an order of spins or orbitals brings, so the crystal may be unstable against one.", "Another state ties with parallel spins, which are shown by convention.", "The relaxed crystal is itself among the listed phases, one from Alexandria.", "The magnetic order is undecided, since the lowest states are too close to rank with confidence.", "It has no gap, as the valence and conduction bands overlap, by at least 0.64 eV."]}, "run_times": {"relaxation_and_ground_state": ["The learned potential PET-MAD, first guess at the structure, which DFT may not use (6 atoms): 20 s on 4 vCPUs (AMD EPYC).", "r²SCAN single point, 9 runs: from 8 s (6 atoms, 320 k-points, light settings) to 43 s (12 atoms, 192 k-points, spin-polarised, light settings) on 4 vCPUs, summing to 3.4 min.", "r²SCAN single point, 5 runs (spin-polarised): from 11 s (24 atoms, 128 k-points, light settings) to 38 s (24 atoms, 96 k-points, light settings) on 16 vCPUs, summing to 2.0 min.", "r²SCAN relaxation (6 atoms, 375 k-points, spin-polarised, 5 steps): 8 s on 16 vCPUs (AMD EPYC).", "r²SCAN relaxation (6 atoms, 196 k-points, spin-polarised, 5 steps): 27 s on 4 vCPUs (AMD EPYC).", "r²SCAN single point with band energies, 3 runs (6 atoms, 900 k-points, spin-polarised): from 11 s (bands at 208 k-points) to 31 s (bands at 718 k-points) on 16 vCPUs, summing to 60 s.", "r²SCAN single point with band energies (6 atoms, 900 k-points, bands at 12 k-points, spin-polarised): 29 s on 4 vCPUs (AMD EPYC).", "Together these used 69 vCPU-minutes."]}}